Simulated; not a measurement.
{"film": "amorphous InGaZnO₄ of low density (5.53 g/cm³)", "defect": "one H in an oxygen vacancy", "series": "Single H atoms in oxygen vacancies in amorphous InGaZnO₄ of low density (5.53 g/cm³), from site to site", "method": "Plane-wave PAW DFT in our DFT code, at the one k-point (¼, ¼, ¼) and at the film's own fixed lattice. r²SCAN found the structures, with the middle of a smooth cutoff at 330 eV in the searches and then at 540 eV. HSE06, DD-PBE0 and HISS are single points at those structures, at 510 eV. DD-PBE0 has 1/ε∞ = 0.292 of exact exchange, by the film's calculated ε∞, and HISS is a double range-separated hybrid. An even number of electrons was relaxed without spin, and then tested for a lower magnetic state in r²SCAN, but in the hybrids only at saddles with a narrow gap. \"HSE06, relaxed\" is no single point, but has each structure converged again in HSE06. At each charge DFT relaxed starting structures about the site, and for a full shell that stayed there a learned potential proposed more. The lowest form at the site was taken, which needn't be the lowest in the cell. Where hops were searched, it then settled, step by step, into any lower minimum that it reaches with its electrons kept, either over less than 0.2 eV or, if that minimum is no hop away, by a way no higher than its lowest hop. Values are for the settled form unless they say otherwise. Only forms with the H on metal were searched, and a hydroxyl beside trapped electrons may lie lower. Further electrons count as the defect's if a metal within 4.2 Å of the H has a good share of them, so their trap may be a new bond beside it. Some starts at −1 moved metals or an O by 1 to 3 Å to make room for one, and how fast such a form arises is unknown. The learned potential followed up only the first round of those starts, and only where that gave a new or lower form. A formation energy has the Fermi level at the conduction edge, counts O from ½O₂ and H from ½H₂ at rest, and has Kumagai and Oba's correction for a charge's images. A level (q/q′) is the Fermi level at which those charges tie. Levels are counted from the same method's conduction edge in the perfect cell, with its atoms at rest, so a negative one is in the gap and a positive one in the band. That edge is at Γ, from a 2×2×2 mesh. Electrons that spread over more than a quarter of the atoms are the band's, and give no value. Atoms' shares and charges, lengths and harmonic wavenumbers are r²SCAN's. A free energy adds the ideal gas and three modes for each atom that comes or goes, and no other change in the film's vibrations or edges. To see whether the glass itself had relaxed, each full shell's form was undone, with any missing O put back in the best of up to 25 holes. A form one hop away wasn't, and may include such a gain. It's the end of one of the lowest few hops, and others may end lower. In, Ga and Zn count as bonded to O within 2.65, 2.35 and 2.5 Å, and to H within 2.45, 2.2 and 2.25. A bond to O is broken or made if it passes that by 0.15 Å on both sides. Coordinates are in Å from the O, the vacant site, the H or the middle of two H.", "film's_making": "The film is modelled by 8 cubic, periodic and stoichiometric cells of 168 atoms, with no surface and no hydrogen of their own. A learned potential cooled each from a melt, at 10 K/ps from 1,900 to 700 K, in a swollen box that it then released, which left it less dense, with wider voids. r²SCAN relaxed the cells to zero pressure, though a cube keeps a shear stress of about 1 GPa, and aged them: it put a vacancy (neutral, and +2) or a proton at each O, or a hydride beside each metal atom, relaxed, undid that and relaxed again, and kept any form that was over 0.04 eV lower with no O–O or metal–metal bond. A wider search can still find lower ones. A sputtered or ALD film isn't made so, and its structure may differ.", "known_errors": "At 34 sites r²SCAN's search was repeated with twice the effort and another seed. Of their 60 forms, 49 kept their energy within 0.05 eV. Seven came out lower, by up to 0.4 eV (about 30% of r²SCAN's gap), and four higher, by up to 0.75. Forms in five compositions were relaxed again in cells eight times as large, in r²SCAN at the lower cutoff and with no new search. Some bare vacancies then gave their electrons to the band, and fell by 0.4 to 1.5 eV (30% of r²SCAN's gap or more), so the small cell can hold forms that a film wouldn't. They were all three neutral ones whose filled level lay within 0.3 eV of the conduction edge, three of 13 from there to 0.7, and seven of nine at +1 within 0.6, but none of 13 deeper forms. With electrons kept at the defect, 39 levels moved by 0.05 eV (root mean square; 4% of that gap), and 81 formation energies by 0.06, but 20 others, in which more than five atoms move over 0.5 Å, by 0.18 (15%). At the same structures, 16 r²SCAN levels differed in VASP by 0.04 eV, and 40 formation energies by 0.07 (root mean squares; 3 and 5% of the gap). From each method's conduction edge, 29 levels lay on average 0.57 eV higher in r²SCAN than in the RPA with G₀W₀'s edge, and 0.40 higher in HSE06 (19 and 14% of G₀W₀'s gap). DD-PBE0's and HISS's differed from the RPA's by 2 and 5% of it (root mean squares), though their gaps are 17% wider. Those tests were made before starts that rearrange the film were added at −1. With about twice the starts, that form's energy then stayed within 0.05 eV at 11 of 16 sites, fell at two, by up to 0.7 eV (about half of r²SCAN's gap), and rose at three, by up to 0.5. In cells eight times as large, 20 forms with two electrons trapped beside one H were relaxed again too. Five of the nine whose filled level lay over r²SCAN's conduction edge or within 0.3 eV of it gave them to the band, but none of 11 deeper ones. With their electrons kept, their levels moved by 0.05 eV (root mean square; 3% of r²SCAN's gap). ", "lab_check": "We found no measured thermodynamic level or formation energy of this defect in an amorphous film, so those and their trends with composition are unchecked. In crystalline ZnO, r²SCAN makes H on an O site a shallow donor, as is observed. Five of hydrogen's harmonic wavenumbers in crystalline ZnO and In₂O₃ were 5.3% from measured ones in r²SCAN (root mean square, with the stretches' anharmonicity taken out), which just misses our bar of 5%. This defect's two were 8% low and 5% high. HSE06's gap of amorphous InGaZnO₄ is 21% under measured ones, and DD-PBE0's and HISS's are 8 to 9% over.", "cell": {"atoms": "In24 Ga24 Zn24 O96", "side_Å": 13.14, "film's_density_g/cm³": 5.53}, "site": "cell 7, site 152 (InGaZn2), an O that was chosen at random, apart from its cell's others", "that_O_in_the_perfect_film": {"its_metals_(and_how_many_O_each_has)": "Ga at 1.90 Å (5 O), Zn at 2.02 Å (4 O), In at 2.11 Å (6 O), Zn at 2.12 Å (5 O)", "Bader_charge_e": -1.29, "electron's_potential_energy_over_the_mean_at_O_eV": 0.04, "atoms_within_3.5_Å_xyz": "O 0.00 0.00 0.00; Ga -0.75 -0.74 -1.58; Zn 0.42 -0.89 1.76; In 2.04 0.21 -0.48; Zn -1.71 1.07 0.66; O -2.52 -0.54 -0.40; O 1.07 -1.30 -2.03; O -0.66 0.61 2.48; O 2.37 -0.67 1.51; O -1.00 0.85 -2.60; O 1.97 1.44 -2.11; O -2.37 2.38 -0.64"}, "cell's_gap_eV": {"r²SCAN": 1.52, "HSE06": 2.67, "DD-PBE0": 3.78, "HISS": 3.57, "HSE06, relaxed": 2.71}, "calculated_static_permittivity_in_the_correction": 11.0, "charges": [{"charge": "+1", "starting_structures": "28", "hydrogen_is": "H on metal", "hydrogen": [{"nearest_O_Å": 2.271, "its_metals": "In at 1.73 Å (4 O)", "Bader_charge_e": -0.33}], "has_settled_at_another_O_site": {"its_metals_(and_how_many_O_each_has)": "Ga at 1.92 Å (5 O), Ga at 1.95 Å (5 O), Zn at 2.09 Å (5 O), Ga at 2.14 Å (5 O)", "Bader_charge_e": -1.35, "electron's_potential_energy_over_the_mean_at_O_eV": 0.55}, "from_the_chosen_site_Å": 2.51, "film's_change": {"furthest_move": "O by 2.10 Å", "move_over_0.5_Å": "5 O, 1 In and 2 Ga", "bonds_broken": "2 In–O and 3 Ga–O", "bonds_made": "1 In–O, 1 Ga–O and 1 Zn–O"}, "atoms_within_3.5_Å_xyz": "H 0.00 0.00 0.00; In 0.91 -1.26 -0.76; O -0.45 1.58 1.57; Zn -0.32 -0.19 2.42; Zn -2.24 -1.19 0.09; O -1.17 -1.82 1.75; O -0.98 -2.61 -0.79; O 2.98 -0.46 -0.43; O -2.80 0.00 -1.34; O 1.54 -0.51 2.76; O 1.39 -0.98 -2.74; O 1.67 -2.84 0.56; O -0.37 1.38 -3.03; Zn 0.68 3.03 1.42; O -3.08 0.79 1.27", "H's_wavenumbers_cm⁻¹": [1763, 567, 471], "formation_energy_eV": {"r²SCAN": 2.78, "HSE06": 2.74, "DD-PBE0": 3.24, "HISS": 3.28}, "of_which_the_images'_correction_in_r²SCAN_eV": 0.13, "a_lower_form_one_hop_away": {"hop": "from H on metal to a hydroxyl", "barrier_in_r²SCAN_eV": 0.42, "formation_energy_eV": {"r²SCAN": 2.58, "HSE06": 2.47, "DD-PBE0": 3.0, "HISS": 3.16}}, "formation_energy_at_the_chosen_site,_before_it_settles_eV": {"r²SCAN": 3.09, "HSE06": 3.18, "DD-PBE0": 3.67, "HISS": 3.72, "HSE06, relaxed": 3.23}, "to_add_for_a_free_energy_eV": {"note": "Those two gases can't be in equilibrium together. In H₂, water sets a far lower potential for O, which wasn't calculated."}}, {"charge": "0", "starting_structures": "7, of which 6 gave electrons to the conduction band and 1 trapped their charge elsewhere in the film"}, {"charge": "−1", "starting_structures": "70, of which 38 gave electrons to the conduction band, 5 trapped their charge elsewhere in the film and 5 went to another place or bonding", "hydrogen_is": "H on metal", "hydrogen": [{"nearest_O_Å": 2.45, "its_metals": "Zn at 1.66 Å (3 O), Ga at 1.71 Å (4 O)", "Bader_charge_e": -0.46}], "trapped_electrons": {"of_the_highest_filled_level": "In with 2 O has 34% (and gains 0.99 e), Zn with 4 O has 6% (and gains 0.10 e)", "closest_of_those_metals": "In–Zn at 2.99 Å, against 4.02 in the perfect film"}, "from_the_chosen_site_Å": 1.36, "film's_change": {"furthest_move": "In by 2.30 Å", "move_over_0.5_Å": "1 In, 2 O and 1 Ga", "bonds_broken": "3 In–O and 2 Ga–O", "bonds_made": "1 Ga–O"}, "atoms_within_3.5_Å_xyz": "H 0.00 0.00 0.00; Zn 0.74 0.32 1.45; Ga -0.55 0.42 -1.56; O 1.15 -0.10 -2.16; O -2.26 0.95 -0.53; O 0.24 -1.30 2.50; O -0.45 1.84 2.17; O -1.68 -0.80 -2.39; O 2.64 0.57 1.51; Zn -1.68 2.55 0.59; Zn -1.63 -1.96 2.12; In 1.68 -2.09 -2.02; O -0.64 2.13 -2.52; O 2.53 -2.22 -0.13", "H's_wavenumbers_cm⁻¹": [1743, 748, 589], "trapped_electrons'_Kohn–Sham_level_eV": {"r²SCAN": -0.22, "HSE06": -0.79, "DD-PBE0": -1.72, "HISS": -1.21, "HSE06, relaxed": -0.94}, "formation_energy_eV": {"r²SCAN": 4.42, "HSE06": 3.94, "DD-PBE0": 3.58, "HISS": 4.0, "HSE06, relaxed": 3.89}, "of_which_the_images'_correction_in_r²SCAN_eV": 0.13, "to_add_for_a_free_energy_eV": {"for its H, against 0.05 bar of H₂": {"100 °C": 0.3}, "note": "Those two gases can't be in equilibrium together. In H₂, water sets a far lower potential for O, which wasn't calculated."}}], "level_(+1/−1)_from_the_conduction_edge_eV": {"r²SCAN": 0.82, "HSE06": 0.6, "DD-PBE0": 0.17, "HISS": 0.36}, "that_level_with_the_lower_forms_one_hop_away_eV": {"r²SCAN": 0.92, "HSE06": 0.74, "DD-PBE0": 0.29, "HISS": 0.42}, "stable_charge_at_the_conduction_edge,_before_any_hop": {"r²SCAN": "+1", "HSE06": "+1", "DD-PBE0": "+1", "HISS": "+1"}, "those_methods_agree_on_it": true, "formation_energy_of_this_site's_vacancy_with_no_H,_before_any_settling_elsewhere,_by_charge_eV": {"+2": {"r²SCAN": 3.11, "HSE06": 3.29, "DD-PBE0": 4.24, "HISS": 4.08, "HSE06, relaxed": 3.37}, "0": {"r²SCAN": 3.57, "HSE06": 3.39, "DD-PBE0": 3.5, "HISS": 3.84, "HSE06, relaxed": 3.4}}, "energy_of_filling_it_from_H₂,_for_each_H,_with_electrons_at_the_conduction_edge_eV": {"from charge 0 to +1": {"r²SCAN": -0.48, "HSE06": -0.21, "DD-PBE0": 0.17, "HISS": -0.12, "HSE06, relaxed": -0.17}, "from charge +2 to +1": {"r²SCAN": -0.02, "HSE06": -0.11, "DD-PBE0": -0.57, "HISS": -0.36, "HSE06, relaxed": -0.14}}, "notes": ["At charge +1, relaxing in HSE06 led to another structure, with a move of 0.5 Å, so that has no value.", "At charge +1, it settled outside the places or the bonding that were searched, and the values are for where it went.", "At charge −1, in r²SCAN, the highest filled level lies over the conduction edge or within 0.3 eV of it, so in a larger cell the band may take its electrons."], "note_on_the_runs": "A run of rough relaxations has up to four, with the time of all and the steps of the longest.", "run_times": ["rough r²SCAN relaxations of a search, in our DFT code, 21 runs (168 atoms): 57 to 669 s each on 8 vCPUs (AMD EPYC, Intel Xeon).", "relaxations with a learned potential, and not DFT, 2 runs (168 atoms): 4 to 7 s each on one shared H100.", "rough r²SCAN relaxations of a search, in our DFT code, 29 runs (168 atoms): 104 to 2,175 s each on 4 vCPUs (AMD EPYC, Intel Xeon).", "r²SCAN relaxation and single point, in our DFT code, 6 runs (168 atoms): 213 to 301 s each on 8 vCPUs (AMD EPYC).", "single points in HSE06, DD-PBE0, HISS, with the search for lower states, in our DFT code, 3 runs (168 atoms): 39 to 45 s each on one H200.", "HSE06 relaxation and single point, in our DFT code, 3 runs (168 atoms): 27 to 34 s each on one H200.", "r²SCAN force constants by finite differences, in our DFT code, 3 runs (168 atoms): 232 to 462 s each on 8 vCPUs (AMD EPYC, Intel Xeon).", "single points in HSE06, DD-PBE0, HISS, with the search for lower states, in our DFT code (168 atoms): 51 s on one H100.", "HSE06 relaxation and single point, in our DFT code (168 atoms): 27 s on one H100.", "the molecule O₂ in each method, in our DFT code (2 atoms): 229 s on 8 vCPUs (AMD EPYC).", "the molecule H₂ in each method, in our DFT code (2 atoms): 53 s on one H200.", "single points in r²SCAN, HSE06, DD-PBE0, HISS, with the search for lower states, in our DFT code (168 atoms): 142 s on one H200.", "single points in HSE06, with the search for lower states, in our DFT code (168 atoms): 36 s on one H200."]}